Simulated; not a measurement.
{"formula": "Y2Fe2Si2B", "space_group": "C2/m", "property": "magnetocrystalline anisotropy and orbital moments", "method": {"name": "r²SCAN with spin–orbit coupling, in the projected form, by second variation, summed by tetrahedra", "program": "dft", "known_error": "On 20 ferromagnetic metals in our tests, given their measured structures and orders, it had the measured easy direction for 16 and the anisotropy constant within a factor of two for 10, but another order can reverse its sign. r²SCAN has no unique form for spins that can tilt. On 60 random magnets with small cells, in the DFT code but with smearing, older PAW data and coarser k-meshes, the spin–orbit part in its multicollinear form, which we trust less, differed from the projected form's by a median of 21%, and had the other sign for 6. In the projected form, second variation came within 10% of self-consistent runs for 56 of the 58 of those that had both."}, "notes": ["The anisotropy is for 0 K, and includes the dipolar energy. We haven't tested the orbital moments against measurements.", "The remaining notes are on the crystal's structure and ground state.", "r²SCAN puts the magnetic metals Cr, Fe and Co too low in energy beside many of their compounds, so one that has been made can seem unstable, most of all where that element is among its competing phases.", "r²SCAN can give a metal moments that are too large, or that the real one lacks, and can choose the wrong order."], "structure": {"cell": {"a": 10.48, "b": 4.038, "c": 6.84, "beta": 129.22}, "sites": [["Y", "4i", 0.4404, 0, 0.1791], ["Fe", "4i", 0.2089, 0, 0.3159], ["Si", "4i", 0.1657, 0, 0.6059], ["B", "2a", 0, 0, 0]], "relaxed_in": "r²SCAN", "starting_structure": "a calculated one, made by putting other elements into a structure from the Materials Project or the Crystallography Open Database and relaxing it with the learned potential PET-OMat"}, "values": {"anisotropy_constant_MJ_per_m3": 0.12, "anisotropy_energy_meV_per_magnetic_atom": 0.042, "easy_axis": "[0.89 0 1]", "hard_axis": "b", "direction_is_clear_of_the_k_point_error": true, "orbital_moments_μB": {"spins along [0.89 0 1]": {"Fe": 0.041}, "spins along [−0.12 0 1]": {"Fe": 0.028}}}, "ground_state": {"method": "r²SCAN", "program": "dft", "energy_above_hull_meV_per_atom": 46, "magnetic_order": "antiferromagnetic"}, "notes_on_the_results": {"notes": ["In the calculated order, spins are opposed in all of the Fe–Fe pairs at 2.90 Å and in all at 3.73 Å. The real crystal's pattern can be another.", "Spin–orbit coupling is added to the collinear state by second variation. In r²SCAN the spin moments within atomic spheres are Fe ±1.19 μB.", "The easiest direction is [0.89 0 1]. Spins along [−0.12 0 1] cost 0.042 meV per magnetic atom more, and along b, the hardest, 0.125. The barrier between the first two is K = 0.121 MJ/m³, to within about 0.017 from the k-points and how they are summed.", "In meV per magnetic atom, the energy along [−0.12 0 1] less that along [0.89 0 1] is made of +0.040 from spin–orbit coupling in second variation with smearing, +0.000 from removing the smearing and +0.002 from the dipolar fields between the atoms (without a sample's shape). Half the change in each element's spin–orbit energy is Y +0.014, Fe +0.023, Si +0.002, B +0.000. That splits what two elements cause together equally between them, and would add up to the first part if second order were exact.", "Orbital moments are means over a site's atoms, projected on orthogonalised (Löwdin) atomic orbitals, in second variation, and positive where parallel to the atom's spin.", "The dipolar part is summed over the spin density of the run without spin–orbit coupling. It leaves out each atom's field on itself, taking an atom to be all the points that lie nearest to it. With touching spheres as the atoms, it would be +0.000 meV per magnetic atom, in place of +0.002.", "In its projected form, r²SCAN sees the spin density only along the direction that is being tested, so a tilt of the spins away from that direction has no exchange field.", "The finest k-mesh has 9,720 points. The directions' energies are summed on it by tetrahedra, which have no smearing but converge more slowly with the k-mesh. The density, the spin and orbital moments and the elements' shares have a Gaussian smearing of 0.1 eV. The PAW data and the cutoff, of 561 eV, are the defaults of the DFT code."]}, "run_times": {"this_property": ["r²SCAN single point (7 atoms, 360 k-points, spin-polarised): 64 s on 4 vCPUs (Intel Xeon).", "NumPy and SciPy, dipolar sum over the spin density: 5 s on 4 vCPUs (Intel Xeon).", "r²SCAN single point with force-theorem magnetic anisotropy, continued from the converged state, 2 runs (7 atoms, 360 k-points, spin-polarised): 7.1 min (2,880-point k-mesh for the non-self-consistent bands) and 16 min (9,720-point k-mesh for the non-self-consistent bands) on 4 vCPUs (Intel Xeon).", "Together these used 98 vCPU-minutes."]}}